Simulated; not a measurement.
{"formula": "CaF2", "space_group": "Pnma", "property": "point defect", "of": {"defect": "F vacancy", "site": ["F", "4c", 0.479, 0.25, 0.8355]}, "method": {"name": "DD-RSH-CAM supercell at one k-point, with the atoms held where r²SCAN left them after a search in PBEsol, and corrected for its size", "program": "VASP 6.6.1, with our DFT code for the band gap and the permittivities, and pydefect 0.10.1 for the correction", "known_error": "Seven anion vacancies' levels were 0.2 eV from measured ones on average."}, "notes": ["In our tests on seven alkali halides, DD-RSH-CAM's gap was within 0.45 eV of the measured one in five, and 0.8 and 1.3 eV too wide in the two fluorides. So this gap may be too wide, and levels may lie nearer one edge or both than is given.", "The remaining notes are on the crystal's structure and ground state.", "A real form can lie above another if it is made at high pressure or temperature. DFT can also misrank two forms, as r²SCAN puts rutile above anatase, and hcp Co above bcc.", "The gap of a halide in r²SCAN is typically 25 to 35% too narrow, by our tests."], "values": {"host_band_gap_eV": 13.63, "stable_charges": [1, 0, -1], "transition_levels": [{"charges": "+1/0", "above_valence_band_eV": 10.06, "below_conduction_band_eV": 3.57}, {"charges": "0/-1", "above_valence_band_eV": 11.19, "below_conduction_band_eV": 2.43}]}, "structure": {"cell": {"a": 5.927, "b": 3.563, "c": 6.972}, "sites": [["Ca", "4c", 0.2492, 0.25, 0.111], ["F", "4c", 0.3573, 0.25, 0.426], ["F", "4c", 0.479, 0.25, 0.8355]], "relaxed_in": "r²SCAN", "starting_structure": "a calculated one from the Materials Project"}, "ground_state": {"method": "r²SCAN", "program": "our DFT code", "energy_above_hull_meV_per_atom": 35, "magnetic_order": "none"}, "notes_on_the_results": {"notes": ["Charges from +1 to −1 were calculated, in a supercell of 72 atoms whose images lie 9.8 Å apart. There, at one mean-value k-point, away from Γ, VASP relaxed seven defect structures with PBEsol, and then, with r²SCAN, the best at each charge that the defect held. A relaxation stops, often at its first step in the second functional, once it is predicted to gain under 4 meV more in the first or 8 meV in the second, and that gain is counted. One that runs out of steps may have up to 50 meV left. The size correction (after Kumagai and Oba) uses a static permittivity of 10.0 to 11.6 by axis. Of two sites it is on the one that is lowest at a charge of +1, by 0.06 eV in PBEsol. Its other charges were started only there, and on another site its levels may differ.", "VASP then ran DD-RSH-CAM on three of the defect's structures and on the perfect cell, with the atoms held. Those are the states that were stable in r²SCAN or might become so, and the hybrid hasn't tested any other charge. The valence-band top is the perfect cell's highest level, moved by r²SCAN's step from its k-point to the true top, and the gap of 13.6 eV is DD-RSH-CAM's by our DFT code. DD-RSH-CAM's share of exact exchange falls from 100% at short range to 43% at long range, which is the inverse of the crystal's electronic permittivity, and is half way between at 0.3 Å.", "As the Fermi level rises through the gap, the defect's charge goes from +1 to 0, then −1. (+1/0) lies 10.06 eV above the valence-band top and 3.57 eV below the conduction-band bottom. (0/−1) lies 11.19 eV above the valence-band top and 2.43 eV below the conduction-band bottom.", "Counting from the valence-band top, the study from r²SCAN's energies, in HSE06's gap of 10.0 eV, has (+1/0) at 7.39 eV; (0/−1) at 8.43 eV. That puts (+1/0) 2.62 eV and (0/−1) 1.59 eV below HSE06's conduction-band bottom.", "At a charge of +1, its 5 nearest Ca (at first 2.35 to 2.73 Å away) move about 0.2 Å outwards, and its 5 nearest F (at first 2.73 to 2.79 Å away) move about 0.2 Å inwards. At a charge of 0, with one unpaired electron and 65% of the atoms' spin on five Ca, its 5 nearest Ca (at first 2.35 to 2.73 Å away) move about 0.05 Å outwards, and its 5 nearest F (at first 2.73 to 2.79 Å away) move by under 0.05 Å on average. At a charge of −1, its 5 nearest Ca (at first 2.35 to 2.73 Å away) move about 0.05 Å inwards, and its 5 nearest F (at first 2.73 to 2.79 Å away) move about 0.1 Å outwards.", "The remaining notes are on the crystal's structure and ground state.", "The crystal lies 35 meV per atom above another structure of this formula, a measured one (COD 2300449) in space group Fm-3m."]}, "run_times": {"this_property": ["Our DFT code, r²SCAN DFPT permittivity and Born charges with their ground state (12 atoms, 60 k-points, further k-points of its own for the field's response): 5 s on 16 vCPUs (AMD EPYC).", "Our DFT code, RPA@r²SCAN dielectric matrix at one q-point with its ground state (12 atoms, 4 k-points, 1,322 empty bands, 150 eV screening cutoff): 22 s on 16 vCPUs (AMD EPYC).", "Our DFT code, DD-RSH-CAM single point (12 atoms, 32 k-points): 18 s on 16 vCPUs (AMD EPYC).", "Our DFT code, r²SCAN single point (12 atoms, 60 k-points): 6 s on 4 vCPUs (AMD EPYC).", "Our DFT code, HSE06 single point (12 atoms, 32 k-points): 14 s on 16 vCPUs (AMD EPYC).", "Our DFT code, r²SCAN single point with band energies (12 atoms, 160 k-points, bands at 4 k-points): 9 s on 4 vCPUs (AMD EPYC).", "Our DFT code, r²SCAN DFPT Γ-point phonons, permittivity and Born charges with their ground state (12 atoms, 60 k-points, further k-points of its own for the field's response): 15 s on 16 vCPUs (AMD EPYC).", "pydefect, finite-size charge corrections, 8 runs: 2 s each on 4 vCPUs, summing to 16 s.", "Its runs, timed or not, include those on the perfect crystal, and the semilocal search for the defect's structures."]}}